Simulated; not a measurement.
{"film": "amorphous In–Ga–Zn oxide (In:Ga:Zn = 1:3:2)", "defect": "one added H", "method": "Plane-wave PAW DFT in VASP 6.6.1, with the potentials In_d, Ga_d_GW, Zn, O and H, at 450 eV, in a periodic amorphous cell of about 72 metal atoms, made self-consistent at the one k-point (¼, ¼, ¼). Each run begins with a rough one in PBEsol, which in a charged cell gives a BRMIX warning, as it starts from neutral atoms. Every run is a single point at a structure that r²SCAN relaxed in our DFT code, in a cell that a learned potential had quenched. A defect's structure is a minimum from a search about one site. It needn't be the lowest there, nor its charge the stable one. The cell has one defect for about 100 O, and a uniform background cancels any charge. Its O are matched to the perfect film's by the least movement, which also names any vacant site, and a distance from the defect is from the nearest of that site and its H. r²SCAN and LAK are meta-GGAs, and HSE06 is a screened hybrid. A shift is a core electron's binding energy, as XPS sees it, less its element's mean in the perfect cell. An initial-state shift has no hole, and is that of the depth of r²SCAN's 1s level, for the metals too. A shift with the hole comes from the cost in total energy of taking an electron from one atom's O 1s, In 3d, Ga 2p or Zn 2p shell and out of the cell, while the valence electrons relax, without spin, and the atoms and the other core electrons are held. That cost less the 1s level's depth is set against its mean over eight O, or two atoms of that metal, drawn at random from the perfect cell, and the difference is added to the initial-state shift. A defect's cell is aligned with the perfect one on the levels of the half of the atoms that lie furthest from the defect. The atoms described are any hydroxyl's O, the nearest metal to any H on metal and, where electrons are trapped, the nearby metal or pair of metals whose spheres gain most s electrons in r²SCAN. Beside an H, those must also match the metals that hold the electrons in our DFT code. If that leaves no O or no metal, the most changed one is added, which is that within 4 Å whose 1s level the defect moves most, up or down. In, Ga and Zn count as bonded to O within 2.65, 2.35 and 2.5 Å, and to H within 2.45, 2.2 and 2.25, and H to O within 1.3.", "film's_making": "The film is modelled by 8 cubic, periodic and stoichiometric cells of 168 atoms, with no surface and no hydrogen of their own. A learned potential cooled each from a melt, at 10 K/ps from 1,900 to 700 K, at no pressure. r²SCAN relaxed the cells to zero pressure, though a cube keeps a shear stress of about 1 GPa, and aged them: it put a vacancy (neutral, and +2) or a proton at each O, or a hydride beside each metal atom, relaxed, undid that and relaxed again, and kept any form that was over 0.04 eV lower with no O–O or metal–metal bond. A wider search can still find lower ones. A sputtered or ALD film isn't made so, and its structure may differ.", "known_errors": "An initial-state shift can have the wrong sign beside a defect: in our first 450 or so defects, r²SCAN's hole added 0.4 to 1.0 eV at a hydroxyl, and took 0.3 to 1.0 eV from a metal with trapped electrons, 0.2 ± 0.1 from a hydride's metal and 0.1 ± 0.2 from an O beside a vacancy. Beside a charged defect that was alone, with no free carriers, the shifts would be roughly 0.2 eV higher for each positive charge and lower for each negative one, which can be 100% of them, and that isn't added. The few drawn atoms leave the zero of the shifts with a hole unsure by about 0.04 eV, or 8% of a shift of 0.5 eV. In five defects' cells, a cutoff of 600 eV or four k-points moved r²SCAN's shifts by at most 0.01 eV, or 2% of their mean size. Between gases, such shifts were within about 5% of those of PySCF with all electrons, though each metal had only two or three gases. No larger cell was tried, and no second code has repeated a film.", "lab_check": "Against hydroxyls' measured O 1s shifts in eight crystalline hydroxides and oxyhydroxides, r²SCAN's were 14% (0.16 eV) off on average, mostly too small, which passes our bar of 25%. LAK's and HSE06's were 12% off. In amorphous InGaZnO₄, ZnGa₂O₄ and ZnAl₂O₄, seven separations of O 1s from a metal's line, less the same in that metal's own oxide, were 92% (0.23 eV) off in r²SCAN, which misses that bar, though the sources themselves scatter by 0.1 to 0.3 eV. The shifts of metal–metal bonds in GaSe and InSe had the right sign and were 33% too small, but are too few for a test. No shift at a vacancy or a hydride was checked.", "series": "XPS shifts: added H atoms in amorphous In–Ga–Zn oxide (In:Ga:Zn = 1:3:2)", "cell": {"name": "cell 5, site 98", "atoms_with_no_defect": "In12 Ga36 Zn24 O96", "side_Å": 12.89, "film's_density_g/cm³": 5.48}, "charge": "+1", "hydrogen_is": "a hydroxyl", "atoms_within_4_Å_of_the_defect_or_described_below,_by_their_numbers_in_this_cell,_xyz_in_Å": "H 168: 0.00 0.00 0.00; O 90: 0.40 0.59 0.67; O 98: -1.17 -1.37 -0.89; Zn 63: 1.47 -0.78 1.79; O 79: -0.82 0.97 -2.10; O 99: 1.88 -0.55 -1.50; Zn 60: -1.06 -2.12 0.94; In 10: -1.21 1.18 1.92; Ga 20: -2.38 0.09 -1.10; In 5: 0.16 -0.93 -2.55; Ga 24: 2.61 0.84 -0.63; Zn 50: -0.04 2.54 -1.22; O 153: 0.80 -2.46 1.17; O 75: -2.57 1.21 0.35; O 103: -1.60 -0.92 2.50; O 161: 3.00 0.23 1.11; O 102: 1.92 2.39 -1.25; O 150: -0.86 3.54 0.18; O 92: 0.10 2.11 3.32; O 111: 1.23 -0.96 3.65", "atoms": [{"line": "O 1s of atom 90", "is": "a hydroxyl's O", "neighbours_(and_how_many_O_each_metal_has)": "Zn at 2.07 Å (4 O), In at 2.12 Å (5 O); H at 0.974 Å", "from_the_defect_Å": 0.97, "in_the_perfect_film": "Ga at 1.84 Å (4 O), Zn at 2.01 Å (4 O), In at 2.05 Å (5 O)", "moved_from_there_Å": 0.12, "initial-state_shift_in_r²SCAN_eV": 0.34, "of_which_the_change_from_the_perfect_film_eV": 1.04, "shift_with_the_hole_eV": {"r²SCAN": 0.85, "LAK": 0.98, "HSE06": 0.86}}, {"line": "Ga 2p of atom 24", "is": "the most changed metal within 4 Å", "neighbours": "O at 1.79, 1.81, 1.88 and 1.98 Å; nearest metal Ga at 2.90 Å", "from_the_defect_Å": 2.81, "in_the_perfect_film": "O at 1.80, 1.82, 1.84 and 1.88 Å; nearest metal Zn at 2.75 Å", "moved_from_there_Å": 0.78, "initial-state_shift_in_r²SCAN_eV": 0.26, "of_which_the_change_from_the_perfect_film_eV": 0.51, "shift_with_the_hole_eV": {"r²SCAN": 0.26, "LAK": 0.28, "HSE06": 0.26}}], "other_atoms_within_4_Å": {"columns": "the atom (and its neighbours), its distance from the defect in Å, its initial-state shift in r²SCAN, and the change in that from the perfect film, in eV", "rows": ["O 98 (InGaZn2) 2.01 -0.43 0.00", "Zn 63 (4 O) 2.45 -0.39 0.07", "O 79 (InGa2Zn) 2.45 -0.43 0.04", "O 99 (In2Ga) 2.46 -0.38 0.17", "Zn 60 (4 O) 2.55 -0.11 0.12", "In 10 (5 O) 2.56 0.28 0.20", "Ga 20 (5 O) 2.63 -0.57 0.02", "In 5 (6 O, was 5 O) 2.71 -0.33 0.08", "Zn 50 (4 O) 2.82 -0.29 -0.06", "O 153 (GaZn2) 2.84 -0.65 0.06", "O 75 (InGaZn) 2.86 -0.49 0.00", "O 103 (In2Zn2) 3.11 0.20 0.06", "O 161 (Ga3Zn) 3.21 0.73 0.18", "O 102 (Ga2Zn) 3.31 0.28 0.17", "O 150 (GaZn2) 3.65 -0.34 -0.02", "O 92 (InGa2) 3.93 0.26 0.07", "O 111 (InZn2) 3.97 -0.97 -0.01"]}, "initial-state_shifts_in_r²SCAN_of_the_cell's_95_O_other_than_a_hydroxyl's": {"mean_change_from_the_perfect_film_of_the_11_within_4_Å_eV": 0.07, "greatest_eV": {"here": 1.07, "at_the_same_sites_in_the_perfect_film": 1.03}, "number_over_+0.8_eV": {"here": 2, "at_the_same_sites_in_the_perfect_film": 2}}, "rough_addition_to_the_shifts_beside_the_defect_if_it_were_alone,_with_no_background_or_free_carriers,_as_a_point_charge_in_the_film's_calculated_static_permittivity_eV": 0.23, "mean_seconds_for_one_hole_on_16_vCPUs,_with_the_last_two_starting_from_r²SCAN's_orbitals": {"the start in PBEsol": 232, "r²SCAN": 388, "LAK": 352, "HSE06": 2618}, "run_times": ["r²SCAN ground state, with core levels and field gradients, in VASP, 2 runs (168 to 169 atoms): 504 to 535 s each on 16 vCPUs (AMD EPYC, Intel Xeon).", "single points with a core hole in r²SCAN, then LAK, then HSE06, in VASP, 2 runs (169 atoms): 3,340 to 3,844 s each on 16 vCPUs (Intel Xeon).", "LAK ground state, with core levels and field gradients, in VASP (169 atoms): 1,134 s on 16 vCPUs (AMD EPYC).", "HSE06 ground state, with core levels and field gradients, in VASP (169 atoms): 3,080 s on 16 vCPUs (AMD EPYC)."]}